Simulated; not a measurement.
{"title": "HF breaking the Si–O back bond of (*O)₃Si(OCH₃), with NH₃ as the proton's relay, on α-cristobalite SiO₂(101) with 4.9 OCH₃ per nm²", "sort": "cleavage of a back bond", "process": "chemical etching, by neutral molecules or atoms in a vacuum, with no ions, light or solvent", "equation": "(*O)₃Si(OCH₃) + HF(g) + NH₃(g) → (*O)₂SiF(OCH₃) + *OH + NH₃(g)", "notation": "A star marks an atom that is bound to the rest of the solid, a dot a dangling bond, and (g) one molecule or atom in the gas.", "surface": "α-cristobalite SiO₂(101) with 4.9 OCH₃ per nm².", "molecules": ["HF, hydrogen fluoride", "NH₃, ammonia"], "series": [{"series": "A molecule breaks one of a surface atom's bonds (the etchant: HF; the surface: α-cristobalite SiO₂(101) with 4.9 OCH₃ per nm²; the site: 1; the bond: to *O (a back bond); the atom's end groups: (OCH₃); the atom's bonds to the solid: 3)", "what_changes": "the proton's relay", "here": "NH₃"}], "method": {"slab": "The slab was cut from the bulk crystal, with two sheets of tetrahedra. Its lowest layers are held at the bulk's places, and their cut bonds are capped with H. Its top was annealed with the learned potential PET-MAD-S 1.6, and r²SCAN+rVV10 then chose among several forms. For this record DFT relaxed all but the 40 held atoms of the slab's 136 (Si₃₂C₈H₃₂O₆₄), in a periodic cell of 12.86 by 12.86 Å at 99° (1.63 nm²) that is 25 Å high. The cell's sides and the held atoms' places were set beforehand, with our DFT code, another plane-wave PAW code.", "dft": "Plane-wave PAW DFT in VASP 6.6.1, with a cutoff of 500 eV, the Γ point alone, Gaussian smearing of 0.01 eV and a dipole correction. Each gas is one molecule in a box, at the same cutoff. The PAW datasets are VASP's C_GW_new, F_GW_new, H_GW, N_GW_new, O_GW_new and Si, whose projectors are applied in real space on slabs. Structures were converged on r²SCAN+rVV10's own forces, to 0.03 eV/Å unless a doubt says otherwise, by our optimiser, in which a learned potential only chooses the next point. Each energy is then a single point from a fresh start, with its total moment held at a whole number. Where a closed shell on a slab had orbitals that polarise easily, or a narrow gap, a start with opposed moments was tried too, and a triplet if that won, if the gap was narrow or, in r²SCAN+rVV10, if one atom had filled and empty levels close together. A molecule with a small gap was tried at other total moments. Other methods began from r²SCAN+rVV10's moments, and on a slab kept an open shell's total. The lowest state is given, and that search can miss a lower one. The values in HSE06-D3(BJ), rev-vdW-DF2 and RPBE are such single points on r²SCAN+rVV10's structures, and not those methods' own minima or saddles. RPBE has no dispersion term, so can put a state that dispersion binds, as it does a large adsorbed molecule, far too high. Short launches in RPBE start each run, seed its spins, and print the charges of r²SCAN+rVV10's orbitals, which they then hold still. Their energies and forces, of which VASP can warn, aren't used. HSE06's exact exchange is on VASP's coarser grid (PRECFOCK = Fast), which by an estimate puts about 1% of such cases off by 0.02 to 0.05 eV, or over 10% of a small value.", "search": "Paths were searched with the potential PET-MAD (PET-MAD-S 1.6, learned from r²SCAN without spin), with D3(BJ) added. From 3 choices of reacting atoms it relaxed 179 poses with the bonds half made, tried to climb from 26 of them to saddles, and drove the bonds from 16 other starts, and found 24 paths, repeats included. 6 of the lowest paths were then tried in DFT. The record gives one that runs downhill from the gas if there is one, and otherwise the lowest, preferring those without side reactions. Each saddle has a negative curvature in DFT, and was followed down on both sides. A lower path, or another reaction altogether, may exist. Any barrier between the gas and the path's start wasn't searched for in DFT. Beside those counts, a second search from 40 new starts, with another learned potential, offered DFT two further paths. The path that is given came from it. The lowest product was also sought by a second search, from new starts. Adsorbed forms were then sought again, by 236 relaxations on PET-MAD, this time also keeping those in which a proton passes to a base. DFT relaxed none of the new forms.", "clusters": "A value “on a cluster” is the slab's in HSE06-D3(BJ), plus the named method's less HSE06-D3(BJ)'s on H10FNO4Si2, which is cut from each structure around the reacting atoms, with H on its 6 cut bonds. A gas is its own cluster. Those runs are PySCF's, all-electron and scalar-relativistic (X2C), with density fitting and no counterpoise correction. The functionals are in x2c-TZVPPall with added diffuse functions, and the VV10 and rVV10 terms are evaluated on densities that were converged without them. CCSD(T) is on restricted Hartree–Fock orbitals in x2c-TZVPPall, with a frozen core, and without the empty natural orbitals that MP2 and HSE06 hardly fill. MP2 adds those orbitals and the step to x2c-QZVPPall with diffuse functions, without extrapolating. Whatever the cluster leaves out, such as most of a molecule's binding by dispersion, stays the hybrid's. As a test of the cut, the change from r²SCAN+rVV10 to HSE06-D3(BJ) in the barrier differs by 0.05 eV between cluster and slab, or 6% of that value. In six steps of deposition, ωB97M-V's values on a cluster lay a mean 0.07 eV (6%) from its values on the whole slab in our DFT code, mostly binding more, and 0.19 eV (25%) for one adsorption.", "zero_point_terms": "They are harmonic, from the vibrations of 12 atoms at and around the reacting bonds, with all the others held. DFT's are from central differences of 0.03 Å, which soften the turning of an X–H, so that a free H₂'s or HF's reads up to about 200i cm⁻¹. "}, "known_errors": ["Where 17 saddles from the same search were set against experiments, mostly for small molecules on silicon and metals, r²SCAN+rVV10's energy from the gas was off by 0.38 eV on average (70% of their mean size), and too low in 16. Against seven measured activation energies of eliminations from silanes, halodisilanes and germanes in the gas, r²SCAN+rVV10 with zero-point terms was off by 0.18 eV on average (8%), and missed our mark on the changes between like reactions (0.28 eV off, or about 100% of their mean size). On those molecules ωB97M-V (7%) and CCSD(T) (5%) met our marks. The highest step of one atom's removal didn't predict the measured activation energies of eight whole etches of Si and SiO₂, and missed our mark. Three of those, all by halogens or their atoms, had a stage for which no path to a stable product was found, and the other five were off by 0.8 eV on average (about 80%). These checks, and any counts of repeated searches, are from calculations in our DFT code, another code. The quickest 26 of 28 steps that were searched afresh in both codes had the same sort of outcome, though in one a search found only a part of the path. Their r²SCAN+rVV10 barriers and other energies differed by a mean 0.018 eV (under 2%), and by at most 0.05 eV but for two reaction energies (0.13 and 0.28 eV), whose searches probably found different products. The other 2 weren't compared.", "In a random 44 steps with a whole barrier, a harder search from another seed moved that by a mean 0.04 eV (3%), and lowered no highest saddle by over 0.05 eV, but in two it found only a barrier 0.3 or 0.5 eV (5 or 48%) higher. Of eight with a partial or stray path, it lowered one by 1.05 eV (75% of those barriers' mean). Of 11 with no barrier, it gave a saddle in one. ", "Energies are electronic ones, extrapolated to no smearing, with no zero-point, thermal or entropy terms and no spin–orbit coupling. They hold for this slab and coverage, and the slab's size wasn't varied for this case.", "A lower adsorbed form may still lie nearby. "], "reacting_bonds": {"mechanism_searched": "The reacting Si atom gains F, and the O atom from which it parts gains H. The proton goes by way of NH₃, which takes it and gives up one of its own.", "site_and_mechanism": "by a relay", "bonds_to_form": ["Si81–F137", "N139–H138", "O85–H140"], "bonds_to_break": ["F137–H138", "N139–H140", "Si81–O85"]}, "outcome": "Two saddles were found on the path. The step's largest rise is from the adsorbed complex to the products apart.", "values": [{"quantity": "barrier", "definition": "The energy of saddle 2 less that of the adsorbed complex. It's the path's largest rise from a minimum to a later saddle. The path itself starts 0.11 eV above the latter, and no barrier between those two was calculated.", "eV": {"r²SCAN+rVV10": 0.9, "CCSD(T) on a cluster": 1.05, "HSE06-D3(BJ)": 1.06, "rev-vdW-DF2": 1.0, "RPBE": 1.53, "ωB97M-V on a cluster": 1.0}, "agreement": "The slab's 3 methods with dispersion span 0.16 eV, or 18% of r²SCAN+rVV10's value.", "zero_point_term_to_add_eV": {"r²SCAN+rVV10": 0.01}}, {"quantity": "saddle's energy from the gas", "definition": "The energy of saddle 2 less that of the reactants apart. It's negative where the saddle lies below the gas's level.", "eV": {"r²SCAN+rVV10": -0.28, "CCSD(T) on a cluster": 0.12, "HSE06-D3(BJ)": 0.01, "rev-vdW-DF2": -0.07, "RPBE": 1.22, "ωB97M-V on a cluster": 0.01}, "agreement": "The slab's 3 methods with dispersion lie on both sides of zero, and span 0.29 eV, or 104% of r²SCAN+rVV10's value. RPBE, without dispersion, has the opposite sign to r²SCAN+rVV10. CCSD(T) on a cluster has the opposite sign to r²SCAN+rVV10.", "zero_point_term_to_add_eV": {"r²SCAN+rVV10": 0.17}}, {"quantity": "reverse barrier", "definition": "The energy of saddle 1 less that of intermediate 2. It's the largest such rise on the way back from the path's end. Each method takes its own largest such value, among the sound states that it calculated, so in RPBE it's from the path's end to saddle 2.", "eV": {"r²SCAN+rVV10": 0.16, "CCSD(T) on a cluster": 0.19, "HSE06-D3(BJ)": 0.15, "rev-vdW-DF2": 0.13, "RPBE": 0.0, "ωB97M-V on a cluster": 0.15}, "agreement": "The slab's 3 methods with dispersion span 0.03 eV, or 19% of r²SCAN+rVV10's value.", "zero_point_term_to_add_eV": {"r²SCAN+rVV10": -0.08}}, {"quantity": "largest rise", "definition": "Each method's own largest rise from one state to a later one, between the reactants and the products, among the states that it calculated. In r²SCAN+rVV10 it's from the adsorbed complex to the products apart. In r²SCAN+rVV10 its surface after the step lies 0.75 eV above the lowest product found, so a better way to the gas may need up to that much less.", "eV": {"r²SCAN+rVV10": 1.45, "CCSD(T) on a cluster": 1.44, "HSE06-D3(BJ)": 1.55, "rev-vdW-DF2": 1.55, "RPBE": 1.55, "ωB97M-V on a cluster": 1.45}, "agreement": "The slab's 3 methods with dispersion span 0.10 eV, or 7% of r²SCAN+rVV10's value.", "zero_point_term_to_add_eV": {"r²SCAN+rVV10": -0.06}}, {"quantity": "adsorption energy", "definition": "The energy of the adsorbed complex less that of the reactants apart. It's negative where the gas binds, before it reacts. Only places near the reacting sites were searched.", "eV": {"r²SCAN+rVV10": -1.18, "CCSD(T) on a cluster": -0.93, "HSE06-D3(BJ)": -1.05, "rev-vdW-DF2": -1.07, "RPBE": -0.32, "ωB97M-V on a cluster": -0.99}, "agreement": "The slab's 3 methods with dispersion agree on the sign, and span 0.13 eV, or 11% of r²SCAN+rVV10's value. RPBE, without dispersion, has the same sign as r²SCAN+rVV10.", "zero_point_term_to_add_eV": {"r²SCAN+rVV10": 0.16}}, {"quantity": "reaction energy", "definition": "The energy of the products apart less that of the reactants apart. It's negative where the step releases energy. The surface after was relaxed from this path's end, and may not be in its lowest form.", "eV": {"r²SCAN+rVV10": 0.27, "CCSD(T) on a cluster": 0.51, "HSE06-D3(BJ)": 0.5, "rev-vdW-DF2": 0.48, "RPBE": 1.23, "ωB97M-V on a cluster": 0.46}, "agreement": "The slab's 3 methods with dispersion agree on the sign, and span 0.23 eV, or 85% of r²SCAN+rVV10's value. RPBE, without dispersion, has the same sign as r²SCAN+rVV10.", "zero_point_term_to_add_eV": {"r²SCAN+rVV10": 0.09}}, {"quantity": "reaction energy to the lowest product found", "definition": "The same equation's energy, to the lowest product of a separate search over sites and conformers, which a learned potential proposed and DFT relaxed. No path to that product was calculated. This case's series take this value. Its route or site: by a relay. In it O57 is bonded to H140 and Si53; Si81 is bonded to F137, O117, O78 and O85; F137 is bonded to Si81; H140 is bonded to O57.", "eV": {"r²SCAN+rVV10": -0.48, "HSE06-D3(BJ)": -0.27, "rev-vdW-DF2": -0.34, "RPBE": 0.2}, "agreement": "The slab's 3 methods with dispersion agree on the sign, and span 0.21 eV, or 44% of r²SCAN+rVV10's value. RPBE, without dispersion, has the opposite sign to r²SCAN+rVV10."}, {"quantity": "reaction energy before anything leaves", "definition": "The energy of the path's end less that of the reactants apart.", "eV": {"r²SCAN+rVV10": -0.34, "CCSD(T) on a cluster": 0.03, "HSE06-D3(BJ)": -0.03, "rev-vdW-DF2": -0.08, "RPBE": 1.22, "ωB97M-V on a cluster": -0.04}, "agreement": "The slab's 3 methods with dispersion agree on the sign, and span 0.31 eV, or 91% of r²SCAN+rVV10's value. RPBE, without dispersion, has the opposite sign to r²SCAN+rVV10. CCSD(T) on a cluster has the opposite sign to r²SCAN+rVV10.", "zero_point_term_to_add_eV": {"r²SCAN+rVV10": 0.19}}, {"quantity": "desorption energy of what leaves", "definition": "The energy of the products apart less that of the path's end. It includes the surface's relaxation afterwards, and no barrier to it was searched for. In r²SCAN+rVV10 its surface after the step lies 0.75 eV above the lowest product found, so a better way to the gas may need up to that much less.", "eV": {"r²SCAN+rVV10": 0.61, "CCSD(T) on a cluster": 0.48, "HSE06-D3(BJ)": 0.54, "rev-vdW-DF2": 0.56, "RPBE": 0.01, "ωB97M-V on a cluster": 0.5}, "agreement": "The slab's 3 methods with dispersion agree on the sign, and span 0.07 eV, or 11% of r²SCAN+rVV10's value.", "zero_point_term_to_add_eV": {"r²SCAN+rVV10": -0.1}}], "rate_constants": {"about": "log₁₀ of rates in s⁻¹ over one saddle at one site, by harmonic transition-state theory. Each takes its method's energies, and r²SCAN+rVV10's quantum vibrations of the atoms that the zero-point terms cover, with those under 50 cm⁻¹ raised to that. The spread is that of the methods with dispersion. It isn't the whole error, since tunnelling, other paths, anharmonic motion and the other atoms' entropy are left out. None is given where a barrier is too low for the theory, or from a molecule that the method binds by under 3kT. They haven't been checked against measurements, and aren't rates of growth or etching.", "tables": [{"of": "Backwards from intermediate 2 over saddle 1. The molecule can desorb instead, so this doesn't rank gases by how readily they react.", "rates": [{"celsius": 25, "log10_per_second": {"r²SCAN+rVV10": 11.5, "CCSD(T) on a cluster": 11.0, "HSE06-D3(BJ)": 11.8, "rev-vdW-DF2": null, "RPBE": null, "ωB97M-V on a cluster": 11.7}}, {"celsius": 250, "log10_per_second": {"r²SCAN+rVV10": null, "CCSD(T) on a cluster": 12.0, "HSE06-D3(BJ)": null, "rev-vdW-DF2": null, "RPBE": null, "ωB97M-V on a cluster": null}}]}]}, "notes": ["Where two minima follow each other on the path, the saddle between them wasn't located. They can differ in conformation or in bonding."], "states": {"about": "All of these are r²SCAN+rVV10's, unless a key names another method. An atom's number is its place in the cell, and a bonded neighbour is any atom within about 1.3 times the sum of the covalent radii, which at a saddle can be a mere contact. Energies count from the surface before the step, with any arriving gas far away. An imaginary wavenumber is from DFT's curvature along a direction that the optimiser's model gave, so its size is roughly a lower limit. Stiff vibrations are the harmonic ones above 1300 cm⁻¹, of the atoms around the reacting bonds alone. A slab's gap and edges are those of the whole thin slab at its k-points, surface states and underside included, so they aren't the material's own. Where a molecule has no bound empty level, its LUMO is a state of its box. The dipole is the whole cell's, and is positive where its positive end is on top. Bader's charges are from VASP's smooth valence density, in basins that critic2 found, and in tests lay up to 0.23 e from those of our DFT code (about 6% of Si's, and 10% of H's). ", "in_order": [{"state": "the surface before the step", "is": "a minimum", "lengths_Å": {"Si81–O85": 1.62}, "bonded_neighbours_Å": {"Si81": "O78 1.61, O117 1.62, O85 1.62, O57 1.62", "O85": "Si61 1.61, Si81 1.62"}, "bader_charges_e": {"Si81": 3.24, "O85": -1.62}, "gap_eV": {"r²SCAN+rVV10": 6.24, "HSE06-D3(BJ)": 6.95}, "band_edges_from_the_vacuum_eV": {"r²SCAN+rVV10": {"highest_filled": -6.72, "lowest_empty": -0.48}, "HSE06-D3(BJ)": {"highest_filled": -7.59, "lowest_empty": -0.64}}, "dipole_e_Å": 0.73, "angles_deg": {"Si81–O85–Si61": 139}}, {"state": "the first arriving gas", "is": "a molecule of HF", "lengths_Å": {"F137–H138": 0.92}, "stiff_vibrations_per_cm": [4055], "bonded_neighbours_Å": {"F137": "H138 0.92", "H138": "F137 0.92"}, "bader_charges_e": {"F137": -0.77, "H138": 0.77}, "homo_lumo_gap_eV": {"r²SCAN+rVV10": 9.72, "HSE06-D3(BJ)": 10.73}}, {"state": "the second arriving gas", "is": "a molecule of NH₃", "lengths_Å": {"N139–H140": 1.01}, "stiff_vibrations_per_cm": [1663, 1665, 3449, 3570, 3574], "bonded_neighbours_Å": {"N139": "H141 1.01, H140 1.01, H142 1.01", "H140": "N139 1.01"}, "bader_charges_e": {"N139": -1.23, "H140": 0.41}, "homo_lumo_gap_eV": {"r²SCAN+rVV10": 6.21, "HSE06-D3(BJ)": 6.75}}, {"state": "the adsorbed complex", "is": "a minimum off the path, the lowest that was found with the gas whole, which may lie at another site", "energy_eV": -1.18, "lengths_Å": {"N139–H138": 1.52, "F137–H138": 1.0, "N139–H140": 1.02, "H140–O117": 2.27, "H140–Si81": 2.92}, "stiff_vibrations_per_cm": [1652, 1671, 2494, 3424, 3517, 3546], "bonded_neighbours_Å": {"Si81": "O117 1.62, O78 1.62, O57 1.62, O85 1.62", "O117": "C121 1.44, Si81 1.62", "F137": "H138 1.00", "H138": "F137 1.00", "N139": "H141 1.02, H142 1.02, H140 1.02", "H140": "N139 1.02"}, "bader_charges_e": {"Si81": 3.24, "O117": -1.4, "F137": -0.82, "H138": 0.71, "N139": -1.27, "H140": 0.48, "sum over the atoms from the gas": -0.01}, "gap_eV": {"r²SCAN+rVV10": 6.22, "HSE06-D3(BJ)": 7.14}, "dipole_e_Å": 0.4}, {"state": "the path's start", "is": "a minimum", "energy_eV": -1.07, "lengths_Å": {"Si81–F137": 4.35, "N139–H138": 1.56, "O85–H140": 2.55, "F137–H138": 0.99, "N139–H140": 1.02, "Si81–O85": 1.62}}, {"state": "saddle 1", "is": "a saddle", "energy_eV": -0.57, "lengths_Å": {"Si81–F137": 2.09, "N139–H138": 1.18, "O85–H140": 2.61, "F137–H138": 1.28, "N139–H140": 1.02, "Si81–O85": 1.65}, "angles_deg": {"H138–F137–Si81": 97, "O85–Si81–F137": 79, "F137–H138–N139": 170, "H140–N139–H138": 105, "N139–H140–O85": 82, "Si81–O85–H140": 87}, "stiff_vibrations_per_cm": [1434, 1504, 1582, 1683, 1738, 3345, 3446, 3554], "bonded_neighbours_Å": {"Si81": "O78 1.63, O117 1.64, O85 1.65, O57 1.67, F137 2.09", "O85": "Si61 1.60, Si81 1.65", "F137": "Si81 2.09", "H138": "N139 1.18", "N139": "H142 1.01, H140 1.02, H141 1.02, H138 1.18", "H140": "N139 1.02"}, "bader_charges_e": {"Si81": 3.25, "O85": -1.62, "F137": -0.81, "H138": 0.62, "N139": -1.31, "H140": 0.51}, "gap_eV": {"r²SCAN+rVV10": 5.51, "HSE06-D3(BJ)": 6.08}, "dipole_e_Å": 1.15}, {"state": "intermediate 1", "is": "a minimum", "energy_eV": -0.72, "lengths_Å": {"Si81–F137": 1.72, "N139–H138": 1.03, "O85–H140": 2.31, "F137–H138": 2.29, "N139–H140": 1.04, "Si81–O85": 1.69}}, {"state": "intermediate 2", "is": "a minimum", "energy_eV": -0.73, "lengths_Å": {"Si81–F137": 1.7, "N139–H138": 1.02, "O85–H140": 1.63, "F137–H138": 3.07, "N139–H140": 1.06, "Si81–O85": 1.72}, "bonded_neighbours_Å": {"Si81": "O78 1.65, O117 1.67, O85 1.72, O57 1.74, F137 1.70", "O85": "Si61 1.61, Si81 1.72", "F137": "Si81 1.70", "H138": "N139 1.02", "N139": "H138 1.02, H142 1.03, H141 1.03, H140 1.06", "H140": "N139 1.06"}, "bader_charges_e": {"Si81": 3.26, "O85": -1.6, "F137": -0.87, "H138": 0.5, "N139": -1.35, "H140": 0.59}, "gap_eV": {"r²SCAN+rVV10": 5.31, "HSE06-D3(BJ)": 5.91}, "dipole_e_Å": 1.07}, {"state": "saddle 2", "is": "a saddle", "energy_eV": -0.28, "lengths_Å": {"Si81–F137": 1.62, "N139–H138": 1.01, "O85–H140": 1.06, "F137–H138": 2.64, "N139–H140": 1.52, "Si81–O85": 2.2}, "angles_deg": {"H138–F137–Si81": 131, "O85–Si81–F137": 73, "F137–H138–N139": 89, "H140–N139–H138": 110, "N139–H140–O85": 178, "Si81–O85–H140": 101}, "stiff_vibrations_per_cm": [1481, 1650, 1656, 2114, 3424, 3539, 3573], "bonded_neighbours_Å": {"Si81": "F137 1.62, O78 1.63, O57 1.63, O117 1.65, O85 2.20", "O85": "H140 1.06, Si61 1.61, Si81 2.20", "F137": "Si81 1.62", "H138": "N139 1.01", "N139": "H138 1.01, H141 1.02, H142 1.02", "H140": "O85 1.06"}, "bader_charges_e": {"Si81": 3.25, "O85": -1.51, "F137": -0.85, "H138": 0.44, "N139": -1.3, "H140": 0.65}, "gap_eV": {"r²SCAN+rVV10": 5.52, "HSE06-D3(BJ)": 6.16}, "dipole_e_Å": 0.87}, {"state": "the path's end", "is": "a minimum", "energy_eV": -0.34, "lengths_Å": {"Si81–F137": 1.59, "N139–H138": 1.01, "O85–H140": 1.01, "F137–H138": 3.17, "N139–H140": 1.67, "Si81–O85": 2.67}, "stiff_vibrations_per_cm": [1644, 1650, 2805, 3439, 3555, 3571], "bonded_neighbours_Å": {"Si81": "F137 1.59, O57 1.61, O78 1.62, O117 1.62", "O85": "H140 1.01, Si61 1.60", "F137": "Si81 1.59", "H138": "N139 1.01", "N139": "H138 1.01, H141 1.02, H142 1.02", "H140": "O85 1.01"}, "bader_charges_e": {"Si81": 3.25, "O85": -1.49, "F137": -0.85, "H138": 0.44, "N139": -1.27, "H140": 0.66}, "gap_eV": {"r²SCAN+rVV10": 5.98, "HSE06-D3(BJ)": 6.61}, "dipole_e_Å": 0.92}, {"state": "the surface after the step", "is": "a minimum", "lengths_Å": {"Si81–F137": 1.6, "O85–H140": 0.96, "Si81–O85": 2.8}, "stiff_vibrations_per_cm": [3850], "bonded_neighbours_Å": {"Si81": "F137 1.60, O57 1.61, O117 1.61, O78 1.62", "O85": "H140 0.96, Si61 1.61", "F137": "Si81 1.60", "H140": "O85 0.96"}, "bader_charges_e": {"Si81": 3.25, "O85": -1.46, "F137": -0.85, "H140": 0.67}, "gap_eV": {"r²SCAN+rVV10": 6.16, "HSE06-D3(BJ)": 6.85}, "band_edges_from_the_vacuum_eV": {"r²SCAN+rVV10": {"highest_filled": -6.62, "lowest_empty": -0.46}, "HSE06-D3(BJ)": {"highest_filled": -7.49, "lowest_empty": -0.64}}, "dipole_e_Å": 0.78}, {"state": "the leaving gas", "is": "a molecule of NH₃", "lengths_Å": {"N139–H138": 1.01}, "stiff_vibrations_per_cm": [1665, 1666, 3451, 3573, 3575], "bonded_neighbours_Å": {"H138": "N139 1.01", "N139": "H142 1.01, H138 1.01, H141 1.01"}, "bader_charges_e": {"H138": 0.42, "N139": -1.24}, "homo_lumo_gap_eV": {"r²SCAN+rVV10": 6.2, "HSE06-D3(BJ)": 6.76}}]}, "structures": {"about": "Positions in Å of the reacting groups and the atoms that hold them, with the vacuum along +z. The minima and saddles are r²SCAN+rVV10's. The slab is periodic in its plane, so two bonded atoms may be printed a cell apart.", "the path's start": "O57 5.34 11.03 11.74; Si61 7.49 13.97 11.80; O78 3.88 13.05 12.42; Si81 5.22 12.23 12.82; O85 6.51 13.19 12.81; O117 5.21 11.70 14.35; F137 5.41 14.43 16.57; H138 6.24 13.98 16.26; N139 7.48 13.19 15.73; H140 7.04 12.45 15.19; H141 8.11 13.68 15.10; H142 8.05 12.76 16.46", "saddle 1": "O57 5.42 11.25 11.60; Si61 7.53 13.93 11.74; O78 3.96 13.13 12.46; Si81 5.27 12.27 12.92; O85 6.72 13.04 12.79; O117 5.19 11.07 14.03; F137 5.25 13.48 14.63; H138 6.41 13.17 15.05; N139 7.47 12.72 15.32; H140 7.46 11.77 14.95; H141 8.22 13.23 14.83; H142 7.67 12.69 16.32", "saddle 2": "O57 5.54 11.19 11.83; Si61 7.58 13.97 11.77; O78 3.97 13.18 12.41; Si81 4.86 11.99 13.07; O85 6.70 13.19 12.88; O117 3.81 10.81 13.57; F137 5.32 12.39 14.57; H138 7.71 12.43 15.69; N139 8.12 12.20 14.79; H140 7.28 12.80 13.67; H141 9.05 12.61 14.73; H142 8.20 11.18 14.73", "the path's end": "O57 5.50 11.15 11.85; Si61 7.67 14.03 11.72; O78 3.87 13.05 12.47; Si81 4.69 11.80 13.09; O85 6.85 13.36 12.92; O117 3.68 10.66 13.62; F137 5.40 12.19 14.46; H138 8.34 12.44 15.61; N139 8.24 11.95 14.73; H140 7.39 12.85 13.61; H141 9.17 11.66 14.43; H142 7.72 11.10 14.91"}, "run_times": ["search for the lowest product with the learned potential PET-MAD and D3(BJ), 2 runs (138 to 142 atoms): 744 to 982 s each on 16 vCPUs (AMD EPYC, Intel Xeon).", "search for the step's paths with the learned potential PET-MAD and D3(BJ) (142 atoms): 4,926 s on 16 vCPUs (AMD EPYC).", "starts for a second search with the learned potential PET-MAD and D3(BJ) (142 atoms): 854 s on 8 vCPUs (AMD EPYC).", "searches for saddles and their ends with a learned potential, and not DFT (142 atoms): 121 s on one shared H100.", "single points on a second search's paths with the learned potential PET-MAD and D3(BJ) (142 atoms): 342 s on 4 vCPUs (AMD EPYC).", "first guesses at the step's saddles with the learned potential PET-MAD and D3(BJ) (138 atoms): 774 s on 16 vCPUs (AMD EPYC).", "relaxations with a learned potential, and not DFT (138 atoms): 35 s on one shared H100.", "checks of the proposed structures with the learned potential PET-MAD and D3(BJ) (138 atoms): 44 s on 8 vCPUs (AMD EPYC).", "search for adsorbed complexes with the learned potential PET-MAD and D3(BJ), 2 runs (142 atoms): 987 to 1,413 s each on 16 vCPUs (AMD EPYC).", "single points of a molecule or a capped cluster in HSE06-D3(BJ), ωB97M-V, r²SCAN+rVV10, in a triple-zeta basis, in PySCF, 10 runs (2 to 18 atoms): 9 to 135 s each on 8 vCPUs (AMD EPYC, Intel Xeon).", "CCSD(T) of a molecule or a capped cluster in a triple-zeta basis, with MP2 in a quadruple-zeta one, in PySCF, 4 runs (2 to 12 atoms): 7 to 113 s each on 8 vCPUs (AMD EPYC, Intel Xeon).", "CCSD(T) of a molecule or a capped cluster in a triple-zeta basis, with MP2 in a quadruple-zeta one, in PySCF, 6 runs (14 to 18 atoms): 121 to 585 s each on 16 vCPUs (AMD EPYC, Intel Xeon)."]}